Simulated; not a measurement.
{"formula": "LaYCo10", "space_group": "Pmmm", "property": "relaxed structure and formation energy", "method": {"name": "r²SCAN", "program": "dft", "known_error": "On magnetic metals in our tests, it missed measured formation enthalpies by 0.08 eV per atom and volumes by 2% on average. Its competing phases and elements may have used any of our builds. Put on one zero, their energies agreed within 0.13 meV per atom in nine of ten, but about one magnetic run in fifty ended in another state."}, "notes": ["A learned potential took the relaxation's first steps, and DFT finished it. No distortion of lower symmetry was looked for, except any that an order of spins or orbitals brings, so the crystal may be unstable against one.", "The hull is built from a list of measured and predicted phases of these elements, in the same method. Most of those were relaxed by a learned potential and then loosely by DFT, which in a few left the potential's cell as it was.", "In our tests the cohesive energies of 22 transition metals missed by 0.4 eV per atom on average, and a compound carries its elements' errors in proportion.", "The states at the Fermi level are averaged over about 0.1 eV.", "A label such as Co1 counts that element's sites, in the structure's order.", "The formation energy is relative to double hcp La, hcp Y (ferromagnetic in r²SCAN, unlike the real metal; the moments lower that metal by about 40 meV per Y atom) and ferromagnetic fcc Co (lower in r²SCAN than its usual form).", "Our list of phases has no other structure of this formula, so none was compared.", "r²SCAN puts the magnetic metals Cr, Fe and Co too low in energy beside many of their compounds, so one that has been made can seem unstable, most of all where that element is among its competing phases. In our tests, the formation energies of CoSb, Co₂P, Zr₂Co, HfCo₂, FeGe, FeSi and Cr₃Si lay about 0.1 to 0.2 eV per atom above measured ones, but those of Pt's alloys with Cr or Fe (CrPt₃, FePt, FePt₃ and Fe₃Pt) lay about as far below.", "r²SCAN can give a metal moments that are too large, or that the real one lacks, and can choose the wrong order."], "values": {"formation_energy_eV_per_atom": -0.023, "energy_above_hull_meV_per_atom": 45, "cohesive_energy_eV_per_atom": 4.63, "band_gap_eV": 0.0, "states_at_fermi_level_per_eV_per_atom": 0.67, "unenhanced_sommerfeld_coefficient_mJ_per_K2_per_mol_of_atoms": 1.57, "density_g_per_cm3": 7.91, "volume_Å3_per_atom": 14.29, "magnetic_order": "ferromagnetic", "kind_of_order_is_decided_in_this_method": true, "net_moment_μB_per_formula_unit": 15.66, "dimensions_of_bonding": 3, "is_polar": false, "nearest_neighbours_Å": {"Co–Co": 2.38, "Y–Co": 2.84, "La–Co": 2.92}, "neighbours": {"La": "18 Co at 2.92 to 3.28 Å and 2 La at 3.86 Å", "Y": "18 Co (4 at 2.84, 2 at 2.92 and 12 at 3.14 Å)", "Co1": "8 Co (4 at 2.38 and 4 at 2.50 Å) and 4 Y at 3.14 Å [icosahedron]", "Co2": "8 Co (4 at 2.48 and 4 at 2.62 Å) and 4 La at 3.14 Å [distorted icosahedron]", "Co3": "9 Co (6 at 2.38 to 2.44 and 3 at 2.78 to 2.91 Å), 2 Y at 2.84 Å and 1 La at 3.09 Å", "Co4": "8 Co (4 at 2.40, 2 at 2.48 and 2 at 2.91 Å), 2 La at 2.92 Å and 1 Y at 2.92 Å", "Co5": "8 Co at 2.40 to 2.62 Å, 2 Y at 3.14 Å and 2 La at 3.28 Å [icosahedron]"}, "shortest_distances_of_other_pairs_Å": {"Y–Y": 3.86}, "lowest_mixture_of_other_formulas": [{"formula": "YCo11", "space_group": "I4_1/amd", "share_of_atoms": 0.76, "formation_energy_eV_per_atom": -0.06, "structure_is_from": "our own calculations"}, {"formula": "LaCo", "space_group": "P6_3/mmc", "share_of_atoms": 0.167, "formation_energy_eV_per_atom": -0.07, "structure_is_from": "our own calculations"}, {"formula": "Y3Co8", "space_group": "Im-3m", "share_of_atoms": 0.073, "formation_energy_eV_per_atom": -0.14, "structure_is_by_analogy": true}], "energy_above_that_mixture_meV_per_atom": 45}, "structure": {"cell": {"a": 3.865, "b": 4.952, "c": 8.959}, "sites": [["La", "1a", 0, 0, 0], ["Y", "1g", 0, 0.5, 0.5], ["Co", "1d", 0.5, 0, 0.5], ["Co", "1f", 0.5, 0.5, 0], ["Co", "2q", 0, 0, 0.3449], ["Co", "2r", 0, 0.5, 0.1736], ["Co", "4v", 0.5, 0.2563, 0.2595]], "relaxed_in": "r²SCAN", "before_relaxation": {"source": "a calculated one from the Materials Project", "space_group": "Pmmm", "cell": {"a": 3.865, "b": 4.944, "c": 8.96}, "sites": [["La", "1a", 0, 0, 0], ["Y", "1g", 0, 0.5, 0.5], ["Co", "1d", 0.5, 0, 0.5], ["Co", "1f", 0.5, 0.5, 0], ["Co", "2q", 0, 0, 0.3448], ["Co", "2r", 0, 0.5, 0.1731], ["Co", "4v", 0.5, 0.2567, 0.2596]]}}, "run_times": {"relaxation_and_ground_state": ["The learned potential PET-OMat, first guess at the structure, which DFT may not use (12 atoms): 8 s on 4 vCPUs (AMD EPYC).", "r²SCAN single point, 20 runs (12 atoms): from 17 s (210 k-points, light settings) to 93 s (210 k-points, spin-polarised, light settings) on 4 vCPUs (AMD EPYC), summing to 15 min.", "r²SCAN single point, 20 runs (spin-polarised): from 22 s (12 atoms, 504 k-points) to 74 s (24 atoms, 108 k-points, light settings) on 16 vCPUs (AMD EPYC), summing to 12 min.", "r²SCAN relaxation, 9 runs (12 atoms, spin-polarised): from 27 s (210 k-points, 5 steps) to 71 s (210 k-points, 10 steps) on 16 vCPUs (AMD EPYC), summing to 6.6 min.", "r²SCAN single point, with its SCF unconverged (12 atoms, 210 k-points, spin-polarised, light settings): 5.7 min on 4 vCPUs (AMD EPYC).", "r²SCAN single point, 2 runs (spin-polarised, light settings): 57 s (24 atoms, 108 k-points) and 3.0 min (12 atoms, 210 k-points) on 16 vCPUs (AMD EPYC).", "r²SCAN single point with band energies (12 atoms, 504 k-points, bands at 240 k-points, spin-polarised): 34 s on 16 vCPUs (AMD EPYC).", "Together these used 7.5 vCPU-hours."]}}